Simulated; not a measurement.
{"formula": "C12H38CuN16O12", "space_group": "P-1", "property": "Bader charges", "method": {"name": "r²SCAN+rVV10, with Bader's analysis of the density", "program": "our DFT code", "known_error": "In our tests on over 100 crystals, our DFT code's and VASP's mean charges of an element differed by 0.01 e in the median, and by about 0.3 e at most, in perchlorates, where our DFT code's match a calculation with all the electrons."}, "notes": ["Sites are numbered by element in the order of the structure's list, and are given only where an element's atoms differ by 0.05 e or more.", "A Bader charge is not an oxidation state: in a salt it's usually smaller, and in an alloy it also counts how the atoms share the space.", "Our own script averages the atoms' charges, and gives any maximum of the density on a bond between two like atoms of a non-metal or metalloid to those atoms.", "The remaining notes are on the crystal's structure and ground state.", "Without a U, the gap in r²SCAN+rVV10 of a compound with moments on an open d shell can be several times too narrow.", "r²SCAN+rVV10 can choose the wrong magnetic order, or give one to a crystal that really has none."], "caution": "The crystal's structure or ground state is in some doubt; see the notes after the results.", "structure": {"cell": {"a": 7.567, "b": 8.659, "c": 10.638, "alpha": 91.29, "beta": 104.34, "gamma": 105.17}, "sites": [["Cu", "1a", 0, 0, 0], ["C", "2i", 0.0717, 0.46, 0.5336], ["C", "2i", 0.1652, 0.4971, 0.2323], ["C", "2i", 0.2222, 0.843, 0.907], ["C", "2i", 0.2572, 0.3826, 0.9406], ["C", "2i", 0.2967, 0.8642, 0.0512], ["C", "2i", 0.4448, 0.046, 0.5257], ["O", "2i", 0.0077, 0.1147, 0.2653], ["O", "2i", 0.2334, 0.0698, 0.6315], ["O", "2i", 0.2578, 0.9486, 0.2434], ["O", "2i", 0.2667, 0.3775, 0.2588], ["O", "2i", 0.3132, 0.2741, 0.032], ["O", "2i", 0.3651, 0.4614, 0.6383], ["N", "2i", 0.0162, 0.3029, 0.5493], ["N", "2i", 0.0781, 0.9018, 0.8652], ["N", "2i", 0.1877, 0.9141, 0.1104], ["N", "2i", 0.2439, 0.5525, 0.5764], ["N", "2i", 0.2988, 0.768, 0.832], ["N", "2i", 0.3197, 0.9646, 0.5811], ["N", "2i", 0.4601, 0.8332, 0.1101], ["N", "2i", 0.4791, 0.2038, 0.5118], ["H", "2i", 0.0301, 0.4583, 0.2574], ["H", "2i", 0.1155, 0.7655, 0.4995], ["H", "2i", 0.1028, 0.3586, 0.9119], ["H", "2i", 0.1164, 0.2441, 0.5789], ["H", "2i", 0.1348, -0.0049, 0.6666], ["H", "2i", 0.1682, 1.0042, 0.2665], ["H", "2i", 0.1786, 0.2787, 0.2789], ["H", "2i", 0.1374, 0.5161, 0.1288], ["H", "2i", 0.2493, 0.6102, 0.2896], ["H", "2i", 0.2659, 0.7761, 0.7344], ["H", "2i", 0.3043, 0.3648, 0.8537], ["H", "2i", 0.2941, 0.3065, 0.1163], ["H", "2i", 0.3224, 0.5073, 0.9819], ["H", "2i", 0.4201, 0.7379, 0.8714], ["H", "2i", 0.4136, 0.2702, 0.5537], ["H", "2i", 0.4101, 0.7373, 0.5227], ["H", "2i", 0.4924, 0.5378, 0.6636], ["H", "2i", 0.452, 0.1855, 0.9432], ["H", "2i", 0.5186, 0.867, 0.2066]], "relaxed_in": "r²SCAN+rVV10", "starting_structure": "a measured one from the Crystallography Open Database"}, "values": {"mean_charges_e": {"Cu": 1.09, "C": 0.98, "O": -0.93, "N": -1.01, "H": 0.38}, "charges_of_unlike_sites_e": {"C1": 1.24, "C2": 0.45, "C3": 1.23, "C4": 0.45, "C5": 1.25, "C6": 1.26, "O1": -0.76, "O2": -0.85, "O3": -0.76, "O4": -1.2, "O5": -1.2, "O6": -0.83, "N1": -1.31, "N2": -0.71, "N3": -0.71, "N4": -0.71, "N5": -1.3, "N6": -0.72, "N7": -1.31, "N8": -1.33, "H1": 0.05, "H2": 0.49, "H3": 0.03, "H4": 0.48, "H5": 0.64, "H6": 0.63, "H7": 0.64, "H8": 0.0, "H9": 0.06, "H10": 0.49, "H11": 0.06, "H12": 0.63, "H13": 0.02, "H14": 0.47, "H15": 0.48, "H16": 0.5, "H17": 0.63, "H18": 0.49, "H19": 0.49}, "mean_basin_volumes_Å3": {"Cu": 10.8, "C": 7.0, "O": 15.3, "N": 14.4, "H": 3.6}}, "ground_state": {"method": "r²SCAN+rVV10", "program": "our DFT code", "energy_above_hull_meV_per_atom": 314, "magnetic_order": "ferromagnetic", "kind_of_order_is_decided_in_this_method": false}, "notes_on_the_results": {"notes": ["The remaining notes are on the crystal's structure and ground state.", "The magnetic order is undecided, since the lowest states are too close to rank with confidence. The spins lie 7.6 Å or more apart and hardly couple, so they would be paramagnetic at all but the lowest temperatures."]}, "run_times": {"this_property": ["Our DFT code, r²SCAN+rVV10 single point with Bader charges (79 atoms, 80 k-points, spin-polarised): 2.8 min on 16 vCPUs (AMD EPYC)."]}}